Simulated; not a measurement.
{"formula": "V", "space_group": "Fd-3m", "property": "orbital make-up of the electronic states", "method": {"name": "r²SCAN, with Löwdin's projections of the states", "program": "our DFT code", "known_error": "In our tests on 61 crystals, our DFT code and VASP agreed within 0.05 eV on a centre and 1 point on a share nine times in ten, but another choice of orbitals often changes a share by 10 to 60% of itself, and typically moves a centre by 0.1 eV, or by 0.3 for an early metal's d and 0.7 for a metal's p."}, "notes": ["Our DFT code projects the states on free atoms' orbitals, made orthogonal by Löwdin's method, and our own script averages over energy, so counts and shares are approximate.", "A shell's centre is the mean energy of the middle 80% of its filled states, over all its element's atoms, and its marks are the means around their 10% and 90% points. Its count includes its share of the bonds, so a formally empty shell has one too.", "Energies are from the Fermi level, and states are counted down to −17 eV. A shell may have gaps between its marks, so its centre is a mean and needn't be a level. Weight in a distant band can pull a mark far out, and the centre too.", "Densities of states are of both spins, and are converged to about 5%, except beside narrow peaks and in dips. Those at the Fermi level are averaged over about 0.1 eV, so beside a steep edge they take in its tail.", "The rest of the states lies in shells that aren't named, such as most elements' outer s, or in no orbital, as between the atoms. Most metals' empty p shells aren't projected on, so their neighbours' counts and shares take in part of that weight.", "The remaining notes are on the crystal's structure and ground state.", "r²SCAN can give a metal moments that are too large, or that the real one lacks, and can choose the wrong order."], "caution": "The crystal's structure or ground state is in some doubt; see the notes after the results.", "structure": {"origin_choice": 2, "cell": {"a": 6.912}, "sites": [["V", "8a", 0.125, 0.125, 0.125], ["V", "16d", 0.5, 0.5, 0.5]], "relaxed_in": "r²SCAN", "starting_structure": "a calculated one from the Alexandria database"}, "values": {"filled_shells": {"V 3d": {"electrons_per_atom": 4.0, "centre_eV": -1.14, "lower_mark_eV": -2.7, "upper_mark_eV": -0.2}}, "states_at_the_fermi_level_per_eV_per_atom": 1.53, "mean_states_per_eV_per_atom_in_ranges_from_the_fermi_level": {"−1.5 to 0 eV": 1.95, "−0.3 to 0 eV": 2.34, "0 to 0.3 eV": 0.57, "0 to 1.5 eV": 0.85}, "shares_at_the_fermi_level_percent": {"V 3d": 85, "the rest": 15}, "states_at_the_fermi_level_per_eV_per_atom_of_its_element": {"V 3d": 1.3}}, "ground_state": {"method": "r²SCAN", "program": "our DFT code", "energy_above_hull_meV_per_atom": 107, "magnetic_order": "antiferromagnetic"}, "notes_on_the_results": {"notes": ["Within 1.5 eV of the Fermi level the density of states, per eV and atom and averaged over about 0.1 eV, is highest (2.95) at −0.50 eV. It stays above half of that from −0.88 to +0.03 eV. Within 1.5 eV of the Fermi level it is lowest (0.18) at +0.40 eV.", "The remaining notes are on the crystal's structure and ground state.", "Another structure of this formula, a measured one (COD 4302557) in space group Im-3m, lies 107 meV per atom below the crystal."]}, "run_times": {"this_property": ["Our DFT code, r²SCAN single point with density of states (6 atoms, 9×9×9 k-mesh, 17×17×17 k-mesh for the density of states, spin-polarised): 84 s on 4 vCPUs (AMD EPYC)."]}}